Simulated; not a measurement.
{"series": "Selective deposition: Ru(C₆H₆)(chd) [(benzene)(1,3-cyclohexadiene)ruthenium], after each inhibitor, on two surfaces. The first is bare Ru(0001), and the second is amorphous SiO₂ with 4.1 OH per nm²", "what_changes": "the inhibitor", "about": "These values are gathered from the members' own records, and the series may have further members that aren't given here. A pair of members is compared in the methods that have both. The methods disagree on it if two put it in opposite orders, each by more than any stated margin, and it's otherwise too close to tell if one is within that margin. Signs are counted likewise. A percentage is null where the mean size is within the margin. Agreement between methods doesn't show that they're right.", "quantities": [{"quantity": "the inhibitor's binding energy on the first clean surface less that on the second, in eV, which is negative where the first binds it more strongly", "methods_and_checks": ["Plane-wave PAW DFT, on periodic slabs. Learned potentials quenched any glass and proposed the poses and paths, and r²SCAN+rVV10 refined the lowest, so it gives the structures, bond lengths and charges. The other functionals' energies are single points on those structures, with hybrids only where the slab has a gap. A lower pose or path may exist, and only a few sorts of first reaction were searched. This method's transition states missed our check against measurements: r²SCAN+rVV10 put 18 of 19, mostly of small molecules on silicon and metals, lower against the gas than experiments do, and was off by 0.38 eV on average (76% of their mean size, or 3.7 decades in a rate at 250 °C), and rev-vdW-DF2 by 0.30 eV (59%). A second check judged r²SCAN+rVV10's mean errors by pass marks that we fixed beforehand. Its measurements are mostly of small molecules, and its desorptions mostly of weakly bound ones, near 200 K. The 55 free-energy barriers to desorption from metals were 22% off, mostly too high, which passes, but is no better than guessing one value for all (rev-vdW-DF2 was 30% off, mostly too low, and misses). Without Au and Ag r²SCAN+rVV10's error is 32%, which would miss. The 31 on bare oxides and graphite were 18% off, which passes (rev-vdW-DF2 was 29% off, and misses). The 20 prefactors of desorption were 1.5 decades off, mostly too high, which only just passes, but is no better than guessing one value for all. The 16 free-energy barriers to a first reaction on metals were 26% off, mostly too low, which misses (rev-vdW-DF2 was 26% off, mostly too low, and misses). The 14 free-energy barriers to a layer's decomposition on metals were 51% off, mostly too high, which misses, and is no better than guessing one value for all (rev-vdW-DF2 was 50% off, and misses). The worst was four times too high, in a perfect layer that left its fragments no free site, and 3 more layers gave no value. The 10 chances that a precursor reacts at a collision were 4.2 decades off, too high in 8, which misses, and is no better than guessing one value for all (rev-vdW-DF2 was 4.0 decades off, too high in 8, and misses). About half of those references are our estimates from the dose that saturates a face, whereas the calculation is for its best site. The 12 chances that H₂ or CH₄ reacts at a collision with a metal were 1.6 decades off, too high in 12, which passes (rev-vdW-DF2 was 1.0 decades off, too high in 10, and passes). The 43 full layers' densities were 27% off, which misses. On metals the outcome was right for 42 of 43 molecules that react on heating, and 18 of 27 that leave whole, which misses. Another 5 of its slowest cases hadn't ended. No rate was checked for a precursor of Mo, Ru or Hf, on a native oxide, or for any precursor on a layer. These are calculated steps on ideal slabs, and no forecast of whether or where a film grows, even where the methods agree. A rule that we built on such steps called 22 of 50 published cases of selective deposition rightly (44%), where always saying “no selectivity” gets 25."], "members": [{"member": "AcOH [acetic acid]", "r²SCAN+rVV10": -0.01, "rev-vdW-DF2": 0.13, "optB88-vdW": 0.24}, {"member": "BuSH [butanethiol]", "r²SCAN+rVV10": -1.14, "rev-vdW-DF2": -0.87, "optB88-vdW": -0.57}, {"member": "Hacac [acetylacetone (enol)]", "r²SCAN+rVV10": -1.01, "rev-vdW-DF2": -0.6, "optB88-vdW": -0.2}, {"member": "SiMe₂(NMe₂)₂ [bis(dimethylamino)dimethylsilane]", "r²SCAN+rVV10": -0.78, "rev-vdW-DF2": -0.4, "optB88-vdW": -0.21}, {"member": "SiMe₃(NMe₂) [(dimethylamino)trimethylsilane]", "r²SCAN+rVV10": -0.37, "rev-vdW-DF2": -0.04, "optB88-vdW": 0.14}, {"member": "aniline", "r²SCAN+rVV10": -2.34, "rev-vdW-DF2": -2.0, "optB88-vdW": -1.44}], "agreement": {"margin": 0.05, "all methods": {"on_each_member's_sign": {"agree": 4, "disagree": 1, "too_close_to_tell": 1}, "on_each_pair's_order": {"agree": 14, "disagree": 0, "too_close_to_tell": 1}}, "rev-vdW-DF2 against r²SCAN+rVV10": {"on_each_member's_sign": {"agree": 4, "disagree": 0, "too_close_to_tell": 2}, "on_each_pair's_order": {"agree": 15, "disagree": 0}, "mean_difference": 0.312, "mean_absolute_difference_as_percent_of_the_mean_size": 33.1, "mean_absolute_difference_in_changes_between_members_as_percent_of_their_mean_size": 11.9}, "optB88-vdW against r²SCAN+rVV10": {"on_each_member's_sign": {"agree": 4, "disagree": 1, "too_close_to_tell": 1}, "on_each_pair's_order": {"agree": 14, "disagree": 0, "too_close_to_tell": 1}, "mean_difference": 0.602, "mean_absolute_difference_as_percent_of_the_mean_size": 63.9, "mean_absolute_difference_in_changes_between_members_as_percent_of_their_mean_size": 29.2}}}]}